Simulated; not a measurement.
{"material": "amorphous SiO₂/largely crystalline HfO₂ with an oxide layer of La", "family": "dipole layers between amorphous silica and largely crystalline hafnia", "design": {"dopant": "La", "codopant": null, "share": 50}, "added_cations_1e14_per_cm2": {"La": 7.26}, "method": "Learned potentials made this structure. NEP89 quenched the two films, and PET-MAD relaxed them, and then, with every mass set to 25 u, melted the middle of the stack at 5000 K, held it at 3200 K for 4.5 ps, cooled it to 1400 K in 9 ps and then to 100 K, and relaxed it. r²SCAN at 500 eV (PAW, Γ point, dipole correction) then relaxed it for up to 12 steps, towards 0.12 eV/Å. Atoms tagged 0 stayed where the potentials put them, and those tagged 2 moved as one body. The undoped stacks' and crystalline oxides' values were calculated beforehand in the DFT code, with the same PAW files. A threshold shift is the vacuum step of a blank, which is the same stack with a layer of HfO₂, less this stack's.", "check_against_measurements": "This method missed its check: for six elements, differences between mean shifts were 0.32 V off, where 0.25 was allowed and predicting no change gives 0.44. That supports a large change's direction, and not its size. The other quantities are unchecked.", "limits": "There is no silicon channel, gate metal or fixed charge, and the layer was put at the interface by hand. The potentials have no explicit long-range electrostatics. PET-MAD's energies favour large dipoles more than r²SCAN's do, so it probably exaggerates differences between layers. The slab's free faces can set its gap. The melt's height is fixed by an assumed volume for each oxide, which the added thickness mostly repeats.", "note": "This is one small glass. Its step scatters from glass to glass by 0.6 to 1.2 V, depending on the layer, so only the mean of many is a prediction. A state's shares are as the DFT code divides it among the atoms, and another division would give other shares.", "zero_of_the_shifts": "The blank only adds HfO₂ to HfO₂, which should shift nothing, yet its vacuum step lies 0.26 ± 0.05 V from that of the stack with no layer, for an unknown cause. So the zero of these shifts is unsure by about that much, and those from the blank were mostly more negative than the measured ones.", "threshold_shift_of_all_cells_V": {"mean": -0.573, "standard_error": 0.06, "cells": 127, "mean_from_the_stack_with_no_layer": -0.309}, "r2SCAN": {"vacuum_step_hafnia_less_silica_eV": -2.191, "slab_gap_eV": 0.769, "highest_filled_state_shares": {"O": 0.94, "Si": 0.06, "Hf": 0.0, "La": 0.0}, "lowest_empty_state_shares": {"O": 0.36, "Si": 0.01, "Hf": 0.12, "La": 0.51}, "threshold_shift_V": 0.606, "largest_force_left_eV_per_angstrom": 0.243, "dopants": {"La": {"effective_coordination_number": 5.23, "oxygen_bond_angstrom": 2.415, "share_of_its_oxygens_on_Si": 0.5, "share_of_its_oxygens_on_Hf": 0.57}}, "Si_O_Si_bridges": 41, "oxygens_on_one_Si": 14, "O_O_bonds": 0}, "structure_from_the_learned_potentials": {"cell_angstrom": [10.5, 10.5, 30.0], "elements": "O O Si O O O O Si O O O Si O O O Si O Si Si O O O O O O O Si O Si Si O O O Si O O Si O Si O Si O O O O Si O O Si O Si O O O O Si O O Si O O Si Si O O Si Si O Si Si O O O Hf O Hf O Hf Hf Hf Hf Hf O O O O O Hf O O O O O O O Hf O Hf O Hf O Hf O O Hf O Hf O Hf O O O Hf O O O O Hf O O O O O Hf O Hf Hf O O O Hf O Hf O O O O Hf O Hf O O O O O La O La La O O La La O O O La O O La La O O O", "tags": "01110110011110011111010011011001010100000110011000001100011110110000110111122212122222121112121122212221112212111122212212121121121111112222212111111111111111111111", "positions_angstrom": [[8.967, 6.445, 8.482], [7.949, 7.778, 10.707], [0.749, 8.988, 10.164], [4.966, 6.721, 10.134], [9.405, 0.626, 8.368], [10.475, 2.993, 12.654], [9.574, 4.694, 10.704], [9.169, 3.607, 6.613], [5.308, 5.463, 5.654], [6.416, 4.01, 12.909], [7.738, 9.309, 12.948], [6.828, 5.478, 13.478], [3.695, 7.744, 12.45], [7.286, 8.563, 8.246], [1.901, 3.538, 7.895], [0.627, 8.247, 15.375], [7.951, 10.43, 10.563], [2.017, 4.322, 9.275], [9.339, 0.578, 9.973], [2.271, 9.319, 9.66], [4.008, 9.13, 7.735], [3.584, 4.724, 9.484], [6.119, 5.39, 8.087], [0.86, 5.498, 9.155], [3.008, 10.18, 13.419], [5.322, 3.265, 15.202], [3.455, 10.267, 8.73], [0.293, 1.925, 15.005], [3.383, 8.629, 13.805], [6.698, 5.622, 6.535], [3.082, 10.198, 5.573], [0.112, 10.416, 10.744], [2.336, 0.606, 7.906], [7.341, 9.172, 11.399], [7.866, 4.524, 6.188], [5.739, 8.916, 11.341], [9.377, 0.523, 6.741], [7.292, 7.122, 6.179], [1.704, 3.716, 6.292], [3.676, 7.601, 5.439], [1.979, 0.696, 6.311], [0.728, 7.844, 11.319], [9.336, 7.256, 18.722], [3.804, 6.419, 7.619], [4.608, 0.813, 9.253], [0.994, 2.982, 13.959], [4.927, 1.631, 13.27], [8.884, 2.026, 6.289], [8.414, 7.812, 9.156], [9.402, 3.874, 8.198], [4.685, 5.792, 8.81], [0.396, 0.261, 6.164], [4.605, 8.645, 14.853], [1.185, 4.528, 14.366], [2.661, 4.949, 5.729], [9.754, 5.168, 9.103], [0.123, 4.007, 5.931], [9.381, 2.118, 10.493], [6.004, 2.734, 13.829], [6.411, 5.674, 15.07], [6.0, 6.608, 12.626], [7.172, 8.71, 6.612], [10.358, 3.25, 11.057], [2.43, 2.267, 13.651], [8.358, 9.813, 6.243], [4.127, 9.036, 6.118], [3.829, 6.07, 6.036], [2.122, 2.226, 5.736], [5.054, 7.462, 11.575], [3.541, 1.127, 13.97], [5.762, 9.239, 5.946], [9.919, 8.595, 9.176], [3.78, 3.579, 17.177], [7.342, 3.239, 19.258], [9.066, 2.128, 18.882], [3.848, 9.481, 23.026], [0.347, 5.6, 24.506], [2.095, 1.644, 24.13], [5.406, 4.713, 16.674], [7.344, 4.237, 23.036], [5.593, 5.846, 20.527], [2.097, 6.897, 24.134], [9.086, 5.647, 22.555], [7.348, 8.045, 24.561], [9.084, 0.396, 22.543], [0.346, 8.043, 24.557], [3.877, 9.782, 20.846], [0.346, 4.234, 23.032], [7.364, 9.697, 20.81], [3.874, 4.54, 20.914], [5.62, 2.01, 18.771], [5.599, 8.367, 22.746], [8.978, 4.661, 19.036], [2.095, 5.646, 22.551], [0.284, 4.593, 20.868], [0.416, 8.569, 19.141], [7.344, 2.792, 24.559], [7.346, 9.483, 23.026], [9.093, 3.121, 22.743], [9.149, 6.033, 20.479], [9.095, 8.367, 22.742], [0.345, 9.482, 23.028], [7.34, 0.35, 24.501], [2.041, 2.086, 18.802], [7.577, 8.556, 18.87], [0.387, 9.734, 20.85], [9.092, 1.646, 24.129], [5.594, 3.12, 22.745], [2.152, 0.615, 20.438], [5.597, 5.649, 22.553], [4.001, 7.002, 20.111], [0.823, 9.322, 16.549], [0.277, 3.334, 19.226], [7.191, 3.701, 17.177], [3.848, 0.347, 24.499], [2.098, 3.117, 22.74], [0.346, 2.79, 24.552], [9.094, 0.672, 20.421], [5.593, 0.397, 22.541], [3.846, 8.041, 24.557], [7.292, 4.515, 20.916], [2.096, 8.367, 22.742], [9.196, 9.823, 18.842], [5.598, 6.896, 24.139], [3.87, 1.764, 20.569], [3.809, 3.275, 19.215], [5.594, 1.643, 24.129], [7.107, 7.454, 17.251], [0.412, 7.131, 20.685], [0.338, 0.349, 24.499], [5.589, 0.474, 20.368], [7.303, 1.723, 20.647], [2.15, 6.029, 20.412], [0.36, 1.761, 20.633], [5.857, 9.76, 18.624], [2.02, 9.938, 18.761], [7.343, 5.6, 24.517], [9.095, 6.897, 24.138], [3.843, 2.789, 24.559], [3.846, 4.234, 23.033], [2.093, 0.394, 22.546], [2.123, 4.584, 19.056], [3.846, 5.599, 24.508], [7.231, 7.038, 20.223], [4.181, 6.314, 16.893], [1.654, 1.03, 16.771], [1.384, 3.393, 10.485], [9.036, 0.427, 14.077], [8.877, 5.497, 16.85], [5.544, 4.656, 18.892], [8.379, 5.918, 13.534], [2.03, 5.28, 16.606], [6.106, 1.255, 16.504], [0.185, 6.772, 15.922], [0.249, 3.938, 17.256], [7.622, 10.197, 15.815], [6.827, 8.189, 14.97], [2.05, 7.912, 14.521], [10.054, 8.644, 14.241], [3.88, 8.286, 18.16], [0.011, 6.521, 12.875], [3.707, 0.922, 15.606], [7.303, 1.916, 14.301], [1.848, 7.183, 18.572]]}, "structure_after_r2SCAN": {"cell_angstrom": [10.5, 10.5, 30.0], "elements": "O O Si O O O O Si O O O Si O O O Si O Si Si O O O O O O O Si O Si Si O O O Si O O Si O Si O Si O O O O Si O O Si O Si O O O O Si O O Si O O Si Si O O Si Si O Si Si O O O Hf O Hf O Hf Hf Hf Hf Hf O O O O O Hf O O O O O O O Hf O Hf O Hf O Hf O O Hf O Hf O Hf O O O Hf O O O O Hf O O O O O Hf O Hf Hf O O O Hf O Hf O O O O Hf O Hf O O O O O La O La La O O La La O O O La O O La La O O O", "tags": "01110110011110011111010011011001010100000110011000001100011110110000110111122212122222121112121122212221112212111122212212121121121111112222212111111111111111111111", "positions_angstrom": [[8.967, 6.445, 8.482], [7.905, 7.812, 10.683], [0.729, 9.026, 10.124], [4.988, 6.721, 10.12], [9.405, 0.626, 8.368], [10.468, 2.933, 12.575], [9.567, 4.696, 10.697], [9.169, 3.607, 6.613], [5.308, 5.463, 5.654], [6.564, 4.123, 12.582], [7.739, 9.39, 12.818], [7.02, 5.535, 13.243], [3.762, 7.679, 12.465], [7.286, 8.563, 8.246], [1.901, 3.538, 7.895], [0.69, 8.39, 15.151], [7.874, 10.485, 10.476], [2.023, 4.324, 9.262], [9.288, 0.591, 9.944], [2.227, 9.347, 9.637], [4.008, 9.13, 7.735], [3.572, 4.75, 9.505], [6.119, 5.39, 8.087], [0.86, 5.498, 9.155], [3.222, 10.217, 13.14], [5.433, 3.352, 14.814], [3.455, 10.267, 8.73], [0.433, 1.95, 14.826], [3.539, 8.722, 13.714], [6.698, 5.622, 6.535], [3.082, 10.198, 5.573], [0.022, 10.41, 10.784], [2.336, 0.606, 7.906], [7.276, 9.226, 11.29], [7.866, 4.524, 6.188], [5.68, 8.976, 11.288], [9.377, 0.523, 6.741], [7.292, 7.122, 6.179], [1.704, 3.716, 6.292], [3.676, 7.601, 5.439], [1.979, 0.696, 6.311], [0.777, 7.862, 11.246], [9.408, 7.494, 18.24], [3.804, 6.419, 7.619], [4.608, 0.813, 9.253], [1.118, 2.98, 13.753], [5.055, 1.736, 12.873], [8.884, 2.026, 6.289], [8.414, 7.812, 9.156], [9.402, 3.874, 8.198], [4.685, 5.792, 8.81], [0.396, 0.261, 6.164], [4.756, 8.777, 14.783], [1.339, 4.535, 14.098], [2.661, 4.949, 5.729], [9.754, 5.168, 9.103], [0.123, 4.007, 5.931], [9.326, 2.124, 10.478], [6.135, 2.815, 13.457], [6.719, 5.695, 14.866], [6.134, 6.721, 12.557], [7.172, 8.71, 6.612], [10.338, 3.244, 10.989], [2.531, 2.264, 13.383], [8.358, 9.813, 6.243], [4.127, 9.036, 6.118], [3.829, 6.07, 6.036], [2.122, 2.226, 5.736], [5.09, 7.488, 11.522], [3.727, 1.189, 13.638], [5.762, 9.239, 5.946], [9.896, 8.613, 9.17], [3.868, 3.69, 16.804], [7.496, 3.426, 18.892], [9.228, 2.334, 18.51], [4.019, 9.739, 22.592], [0.517, 5.858, 24.072], [2.266, 1.903, 23.696], [5.533, 4.746, 16.307], [7.514, 4.495, 22.602], [5.776, 6.087, 20.084], [2.267, 7.155, 23.7], [9.257, 5.905, 22.12], [7.519, 8.303, 24.127], [9.255, 0.654, 22.109], [0.517, 8.301, 24.123], [4.036, 10.028, 20.464], [0.516, 4.492, 22.598], [7.51, 9.917, 20.393], [4.056, 4.8, 20.489], [5.737, 2.252, 18.437], [5.77, 8.625, 22.311], [9.123, 4.857, 18.596], [2.266, 5.904, 22.117], [0.418, 4.822, 20.452], [0.581, 8.787, 18.597], [7.514, 3.05, 24.125], [7.516, 9.741, 22.592], [9.263, 3.379, 22.308], [9.322, 6.264, 20.005], [9.266, 8.625, 22.308], [0.516, 9.74, 22.594], [7.511, 0.608, 24.066], [2.195, 2.28, 18.444], [7.699, 8.798, 18.542], [0.566, 9.955, 20.386], [9.262, 1.904, 23.694], [5.765, 3.378, 22.311], [2.315, 0.795, 20.019], [5.768, 5.907, 22.119], [4.212, 7.233, 19.602], [0.76, 9.389, 16.402], [0.439, 3.521, 18.869], [7.345, 3.696, 16.789], [4.018, 0.605, 24.065], [2.268, 3.375, 22.306], [0.517, 3.048, 24.118], [9.274, 0.88, 19.998], [5.764, 0.655, 22.107], [4.017, 8.3, 24.123], [7.45, 4.745, 20.493], [2.267, 8.625, 22.308], [9.333, 10.054, 18.439], [5.768, 7.154, 23.705], [4.0, 2.008, 20.224], [3.953, 3.478, 18.852], [5.764, 1.901, 23.695], [6.776, 7.777, 17.084], [0.584, 7.352, 20.164], [0.508, 0.608, 24.065], [5.712, 0.729, 19.962], [7.468, 1.933, 20.263], [2.355, 6.314, 19.93], [0.52, 1.985, 20.262], [5.992, 10.086, 18.225], [2.251, 10.134, 18.331], [7.513, 5.858, 24.082], [9.265, 7.155, 23.704], [4.013, 3.047, 24.125], [4.017, 4.492, 22.599], [2.264, 0.652, 22.112], [2.269, 4.793, 18.668], [4.016, 5.857, 24.074], [7.423, 7.27, 19.888], [4.348, 6.354, 16.352], [1.918, 1.146, 16.443], [1.369, 3.388, 10.46], [9.202, 0.531, 13.661], [9.079, 5.305, 16.296], [5.725, 4.858, 18.461], [8.582, 5.915, 13.299], [2.204, 5.47, 16.266], [6.341, 1.354, 16.183], [0.245, 6.849, 15.49], [0.417, 4.021, 16.863], [7.816, 10.28, 15.527], [7.009, 8.269, 14.772], [2.229, 8.128, 14.54], [10.241, 8.854, 13.952], [4.229, 8.409, 17.499], [0.215, 6.468, 12.73], [3.953, 0.998, 15.268], [7.44, 2.01, 13.942], [2.045, 7.367, 18.067]]}, "run_times": ["melt and quench of 2 cells with the learned potential PET-MAD, 64 runs (164 atoms): 2,375 to 5,383 s each on 4 vCPUs (AMD EPYC, Intel Xeon).", "r²SCAN relaxation, 128 runs (164 atoms): 133 to 978 s each on 16 vCPUs (AMD EPYC, Intel Xeon).", "HSE06 single point, 4 runs (164 atoms): 462 to 799 s each on 16 vCPUs (AMD EPYC, Intel Xeon)."]}